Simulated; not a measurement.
{"formula": "Fe5Si3O12", "space_group": "Cc", "property": "magnetic ground state among collinear orders", "method": {"name": "r²SCAN+U (U = 2.5 eV on Fe)", "program": "dft", "known_error": "On oxides and halides with a U in our tests, it told rightly whether a magnet has a net moment or is an antiferromagnet in 158 of 184, missed measured ordered moments by 0.3 μB on average, and gave an order to 10 of 11 that really have none. Its competing phases and elements may have used any of our builds. Put on one zero, their energies agreed within 0.13 meV per atom in nine of ten, but about one magnetic run in fifty ended in another state."}, "notes": ["The moments are spins alone, and a site's is that within a sphere whose radius is about 0.4 of its atom's shortest bond.", "A label such as Fe7 counts that element's sites, in the structure's order.", "The crystal's structure is within 0.1 Å of space group R-3c.", "In our tests on oxides, the gap in r²SCAN with a U missed measured ones by 0.5 eV on average, and was about as often too wide as too narrow.", "With a U, an order of the d orbitals can distort a crystal far more than it really does."], "caution": "Some of these results are doubtful; see the notes after them.", "values": {"magnetic_order": "ferrimagnetic", "kind_of_order_is_decided_in_this_method": true, "net_moment_μB_per_formula_unit": 5.0, "magnetisation_T": 0.29, "site_moments_μB": {"Fe7": [4.05, -4.05], "Fe1": 4.06, "Fe6": 4.05, "Fe10": [4.05, -4.05], "Fe5": [3.59, -3.59], "Fe8": [3.58, -3.58], "Fe2": 3.58, "Fe4": [3.58, -3.58], "Fe9": [3.57, -3.57], "Fe3": -3.57, "O24": 0.08, "O1": 0.08, "O10": 0.1, "O15": 0.1, "O16": [0.12, -0.12], "O9": [0.12, -0.12], "O21": [0.07, -0.11], "O4": [0.08, -0.11], "O14": [0.11, -0.11], "O11": [0.11, -0.11], "O13": [0.07, -0.11], "O12": [0.07, -0.11], "O19": 0.08, "O6": 0.08, "O7": [0.11, 0.09], "O18": [0.11, 0.09], "O22": [0.12, 0.07], "O3": [0.12, 0.07], "O23": [0.09, -0.09], "O2": [0.09, -0.09], "O8": [0.11, 0.07], "O17": [0.11, 0.07], "O5": [0.09, -0.09], "O20": [0.09, -0.09]}, "list_of_orders": [{"order": "the ground state's order (spins opposed in half of the Fe6–Fe9 pairs at 3.25 Å, none of the Fe10–Fe5 pairs at 3.26 Å, none of the Fe5–Fe7 pairs at 3.26 Å, half of the Fe3–Fe7 pairs at 3.27 Å and none of the Fe2–Fe6 pairs at 3.27 Å)", "energy_meV_per_magnetic_atom": -3.9}, {"order": "spins opposed in none of the Fe6–Fe9 pairs at 3.25 Å, none of the Fe10–Fe5 pairs at 3.26 Å, none of the Fe5–Fe7 pairs at 3.26 Å, half of the Fe3–Fe7 pairs at 3.27 Å and none of the Fe2–Fe6 pairs at 3.27 Å", "energy_meV_per_magnetic_atom": -3.0}, {"order": "spins opposed in none of the Fe6–Fe9 pairs at 3.25 Å, none of the Fe10–Fe5 pairs at 3.26 Å, all of the Fe5–Fe7 pairs at 3.26 Å, half of the Fe3–Fe7 pairs at 3.27 Å and none of the Fe2–Fe6 pairs at 3.27 Å", "energy_meV_per_magnetic_atom": -2.9}, {"order": "spins opposed in all of the Fe6–Fe9 pairs at 3.25 Å, none of the Fe10–Fe5 pairs at 3.26 Å, all of the Fe5–Fe7 pairs at 3.26 Å, half of the Fe3–Fe7 pairs at 3.27 Å and all of the Fe2–Fe6 pairs at 3.27 Å", "energy_meV_per_magnetic_atom": -2.6}, {"order": "parallel spins", "energy_meV_per_magnetic_atom": 0}]}, "structure": {"cell": {"a": 11.749, "b": 16.626, "c": 10.156, "beta": 125.18}, "sites": [["Fe", "4a", 0, 0.0005, 0], ["Fe", "4a", 0, 0.1262, 0.7489], ["Fe", "4a", 0.0018, 0.3731, 0.253], ["Fe", "4a", 0.0626, 0.314, 0.6226], ["Fe", "4a", 0.19, 0.0632, 0.3768], ["Fe", "4a", 0.2509, 0.2501, 0.9999], ["Fe", "4a", 0.2519, 0.2495, 0.5013], ["Fe", "4a", 0.3112, 0.437, 0.6244], ["Fe", "4a", 0.4421, 0.1868, 0.3762], ["Fe", "4a", 0.4998, 0.0007, 0.5002], ["Si", "4a", 0.0613, 0.1877, 0.1251], ["Si", "4a", 0.1888, 0.4367, 0.8766], ["Si", "4a", 0.2495, 0.3759, 0.2489], ["Si", "4a", 0.2506, 0.1236, 0.7497], ["Si", "4a", 0.311, 0.0633, 0.1244], ["Si", "4a", 0.4402, 0.3133, 0.8775], ["O", "4a", 0.0016, 0.0976, 0.1177], ["O", "4a", 0.0506, 0.2588, 0.4158], ["O", "4a", 0.0838, 0.208, 0.9837], ["O", "4a", 0.0867, 0.3939, 0.1019], ["O", "4a", 0.1164, 0.4915, 0.4148], ["O", "4a", 0.1355, 0.3458, 0.8781], ["O", "4a", 0.1446, 0.0493, 0.7131], ["O", "4a", 0.1463, 0.0482, 0.9808], ["O", "4a", 0.1472, 0.4382, 0.6924], ["O", "4a", 0.1805, 0.1963, 0.7892], ["O", "4a", 0.2061, 0.1878, 0.3068], ["O", "4a", 0.2308, 0.3542, 0.3928], ["O", "4a", 0.2675, 0.1443, 0.6042], ["O", "4a", 0.2967, 0.3124, 0.6946], ["O", "4a", 0.322, 0.304, 0.211], ["O", "4a", 0.3504, 0.0613, 0.3074], ["O", "4a", 0.3535, 0.4528, 0.0191], ["O", "4a", 0.3544, 0.4509, 0.2865], ["O", "4a", 0.3653, 0.154, 0.1231], ["O", "4a", 0.3843, 0.0084, 0.5872], ["O", "4a", 0.4139, 0.1048, 0.8947], ["O", "4a", 0.417, 0.2945, 0.0187], ["O", "4a", 0.4536, 0.2399, 0.5934], ["O", "4a", 0.4985, 0.4035, 0.8822]], "relaxed_in": "r²SCAN+U (U = 2.5 eV on Fe)", "starting_structure": "a calculated one from the Materials Project"}, "ground_state": {"method": "r²SCAN+U", "program": "dft", "energy_above_hull_meV_per_atom": 42}, "notes_on_the_results": {"notes": ["By their coarse meshes of k-points, the list's energies can be several meV off.", "The crystal's relaxation began in space group Ia-3d with 80 atoms in the primitive cell, and didn't keep that symmetry.", "Spins are opposed in half of the Fe6–Fe9 pairs at 3.25 Å and in none of the Fe10–Fe5 pairs at 3.26 Å.", "This is the lowest state found from 66 collinear starts. The list's distances and energies, per Fe, are from rougher runs with fewer k-points, on the structure relaxed from parallel spins. With the two compared states relaxed and with the full k-points, this state lies 4.1 meV per Fe below parallel spins. The list leaves out further states, from −2.8 up.", "The electrons with a U may settle in several states, and this is the lowest that a search found in this cell. The orbitals with a U have less symmetry than the starting structure, and the atoms were free to follow."]}}